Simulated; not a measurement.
{"material": "Cmc2₁ MoP₂(010) on P4₂/mnm IrO₂(110)", "family": "joints between two conductors", "design": {"substrate": "IrO2", "film": "MoP2", "fit": 1}, "method": "One abrupt interface between two stoichiometric slabs in vacuum, at 0 K, with the film strained to the substrate. Indices are on the axes of each space group's standard setting. Each crystal was relaxed beforehand in r²SCAN+rVV10 in VASP. The learned potential PET-MAD ranked its faces and endings, and with D3 chose the arrangement, and but for magnetic metals and some other magnets set the film's thinning and inner displacements and each slab's far face, which DFT holds as they are. r²SCAN+rVV10 in our DFT code (PAW, 480 eV, dipole correction) relaxed up to 6 Å on each side of the interface, and the same atoms of each slab alone, for up to three pairs of endings. The values are those of the pair with the highest work of separation less the cost of its two cuts, which is the potential's less what the bare slabs gain in DFT.", "check_against_measurements": {"summary": "The works were compared with published values for 30 pairs. The 6 pairs of solid elements, whose values rest on estimated surface energies, were 0.27 J/m² off (root mean square), but the 24 of a metal on a carbide, nitride or boride, mostly measured as liquid drops and then raised by 28% (the median by which the solid metals' calculated surface energies exceed their liquids' measured surface tensions), were 1.3 J/m² too high on average, and their differences hardly beat predicting none (1.15 against 1.26 J/m²). The work functions of 41 faces, nearly all of elements, were 0.31 eV off, and 0.11 eV too low on average. Works between other compounds, and the distance, are unchecked. About a fifth of the library was added after this comparison: most of its magnets, ordered alloys and semimetals, every crystal of over 24 atoms, and those with Pr, Nd or a noble gas.", "properties": {"work of separation": {"bar": "missed, with an error in a change of 1.18 J/m², against a bar of 0.45 and 1.44 for predicting no change", "least_change_taken_as_resolved": "1.45 J/m²"}, "contact potential": {"bar": "missed, with an error in a change of 0.41 eV, against a bar of 0.30 and 0.82 for predicting no change", "least_change_taken_as_resolved": "0.45 eV"}}}, "warnings": ["Nothing tests how far the two crystals would react in time, or whether this interface could be grown. Other faces, endings or oxygen contents can give very different values."], "caution": "Some of these results are doubtful; see the notes after them.", "substrate": {"formula": "IrO2", "space_group": "P4_2/mnm", "lattice_lengths_A": [4.47, 4.47, 3.159], "face": "(110)", "cells_in_the_ending": 1, "outer_planes_before_relaxing": "O, Ir₂O₂ at 1.2 Å, O at 2.4 Å", "on_the_relaxed_bare_face": "each element's outermost atom lies at a depth of 0.0 Å for O and 1.2 Å for Ir", "bare_work_function_eV": 6.04}, "film": {"formula": "MoP2", "space_group": "Cmc2_1", "lattice_lengths_A": [3.156, 11.183, 4.99], "face": "(010)", "cells_in_the_ending": 1, "outer_planes_before_relaxing": "P, MoP at 1.3 Å", "on_the_relaxed_bare_face": "each element's outermost atom lies at a depth of 0.0 Å for P and 1.4 Å for Mo", "note": "The lattice lengths are the unstrained crystal's, and the bare levels the strained film's.", "bare_work_function_eV": 5.02}, "fit": "4 cells of MoP₂(010) on 3 of IrO₂(110), with [100] along [001], in 59.9 Å² and 144 atoms; the film is strained by +0.1% and −5.0% in the plane and +1.2% along its normal", "values": {"work_of_separation_J_per_m2": 2.3, "shortest_distance_across_A": 1.59, "contact_potential_eV": -1.02}, "standard_errors": {}, "definitions": {"work_of_separation_J_per_m2": "The energy to part the interface into two relaxed slabs, with the film still strained.", "shortest_distance_across_A": "The shortest distance between an atom of the substrate and one of the film.", "contact_potential_eV": "The film's work function less the substrate's, on the bare faces that join."}, "search": ["the learned potential PET-MAD, with D3's dispersion, relaxed 32 placings, and has a work of separation of 2.35 J/m² for this one", "IrO₂ ends, before relaxing and in one cell of its face, in O, Ir₂O₂ at 1.2 Å, O at 2.4 Å", "MoP₂ ends, before relaxing and in one cell of its face, in P, MoP at 1.3 Å"], "other_endings": [], "bonding": "shortest distance across 1.59 Å (P–O, the film's atom first); contacts within 1.17 times their covalent radii and 0.7 Å of both atoms' shortest: P–O 3.3 per nm² at 1.59–1.70 Å, P–Ir 5.0 per nm² at 2.26–2.34 Å", "structure": {"cell_A": [[3.159, 0.0, 0.0], [0.0, 18.965, 0.0], [0.0, 0.0, 43.2]], "symbols": "O Ir Ir O O O O Ir Ir O O O O Ir Ir O O O O Ir Ir O O O O Ir Ir O O O O Ir Ir O O O O Ir Ir O O O O Ir Ir O O O O Ir Ir O O O O Ir Ir O O O O Ir Ir O O O O Ir Ir O O O P Mo P P Mo P P Mo P P Mo P P Mo P P Mo P P Mo P P Mo P P Mo P P Mo P P Mo P P Mo P P Mo P P Mo P P Mo P P Mo P P Mo P P Mo P P Mo P P Mo P P Mo P P Mo P P Mo P P Mo P", "substrate_atoms": 72, "positions_from_the_learned_potential_A": [[3.16, 0.02, 7.01], [3.16, 3.18, 8.24], [1.58, 0.02, 8.16], [1.58, 1.98, 8.12], [1.58, 4.38, 8.12], [3.16, 0.01, 9.41], [3.16, 3.14, 10.16], [0.0, 18.96, 11.35], [1.58, 3.16, 11.36], [1.58, 5.11, 11.34], [1.58, 1.21, 11.35], [0.0, 3.16, 12.58], [0.0, 0.0, 13.32], [0.0, 3.17, 14.53], [1.58, 18.94, 14.51], [1.58, 1.94, 14.55], [1.58, 4.37, 14.52], [0.0, 18.8, 15.68], [0.0, 3.36, 16.49], [0.01, 0.1, 17.66], [1.59, 3.19, 17.68], [1.59, 5.14, 17.96], [1.58, 1.28, 17.34], [0.01, 2.78, 18.98], [3.16, 6.34, 7.01], [3.16, 9.5, 8.24], [1.58, 6.34, 8.16], [1.58, 8.3, 8.12], [1.58, 10.7, 8.12], [3.16, 6.33, 9.41], [3.16, 9.46, 10.16], [0.0, 6.32, 11.35], [1.58, 9.48, 11.36], [1.58, 11.43, 11.34], [1.58, 7.53, 11.35], [0.0, 9.48, 12.58], [0.0, 6.32, 13.32], [0.0, 9.49, 14.53], [1.58, 6.32, 14.56], [1.58, 8.27, 14.54], [1.58, 10.7, 14.54], [0.0, 6.29, 15.8], [0.0, 9.47, 16.46], [0.0, 6.38, 17.89], [1.58, 9.5, 17.68], [1.58, 11.43, 17.63], [1.58, 7.57, 17.74], [0.0, 9.53, 18.9], [3.16, 12.66, 7.01], [3.16, 15.82, 8.24], [1.58, 12.66, 8.16], [1.58, 14.62, 8.12], [1.58, 17.02, 8.12], [3.16, 12.66, 9.41], [3.16, 15.79, 10.16], [0.0, 12.64, 11.35], [1.58, 15.8, 11.36], [1.58, 17.75, 11.34], [1.58, 13.85, 11.35], [0.0, 15.8, 12.58], [0.0, 12.64, 13.32], [0.0, 15.79, 14.53], [1.58, 12.66, 14.57], [1.58, 14.6, 14.54], [1.58, 16.99, 14.49], [0.0, 12.74, 15.8], [0.0, 15.79, 16.49], [0.0, 12.61, 17.86], [1.58, 15.87, 17.7], [1.59, 17.84, 17.82], [1.58, 13.88, 17.94], [0.0, 16.03, 18.97], [3.16, 9.23, 36.19], [1.58, 7.94, 34.75], [3.16, 10.8, 34.7], [3.16, 8.45, 32.99], [1.58, 10.29, 32.76], [3.16, 11.68, 31.49], [1.58, 9.33, 30.47], [3.16, 7.92, 29.21], [1.58, 10.84, 28.95], [1.58, 8.47, 27.37], [3.16, 10.3, 27.12], [1.58, 11.7, 25.86], [0.0, 9.29, 24.74], [1.58, 7.9, 23.45], [0.01, 10.77, 23.19], [0.01, 8.42, 21.49], [1.59, 10.33, 21.39], [0.01, 11.81, 20.07], [3.16, 4.49, 36.19], [1.58, 3.2, 34.75], [3.16, 6.06, 34.7], [3.16, 3.71, 32.99], [1.58, 5.55, 32.76], [3.16, 6.94, 31.49], [1.58, 4.59, 30.47], [3.16, 3.18, 29.21], [1.58, 6.1, 28.95], [1.58, 3.73, 27.37], [3.16, 5.56, 27.12], [1.58, 6.96, 25.86], [0.0, 4.61, 24.87], [1.58, 3.17, 23.64], [0.0, 6.04, 23.3], [0.0, 3.45, 21.72], [1.58, 5.37, 21.6], [0.0, 6.59, 20.18], [3.16, 18.72, 36.19], [1.58, 17.42, 34.75], [3.16, 1.32, 34.7], [3.16, 17.93, 32.99], [1.58, 0.81, 32.76], [3.16, 2.2, 31.49], [1.58, 18.81, 30.47], [3.16, 17.41, 29.21], [1.58, 1.36, 28.95], [1.58, 17.95, 27.37], [3.16, 0.81, 27.12], [1.58, 2.22, 25.86], [0.0, 18.81, 24.87], [1.58, 17.5, 23.55], [0.0, 1.39, 23.42], [0.0, 18.17, 21.63], [1.59, 1.04, 21.55], [0.01, 1.21, 19.62], [3.16, 13.97, 36.19], [1.58, 12.68, 34.75], [3.16, 15.55, 34.7], [3.16, 13.19, 32.99], [1.58, 15.03, 32.76], [3.16, 16.42, 31.49], [1.58, 14.07, 30.47], [3.16, 12.66, 29.21], [1.58, 15.58, 28.95], [1.58, 13.21, 27.37], [3.16, 15.04, 27.12], [1.58, 16.44, 25.86], [0.0, 14.02, 24.85], [1.58, 12.62, 23.55], [0.0, 15.65, 23.48], [0.0, 13.22, 21.71], [1.58, 15.04, 21.79], [0.0, 16.28, 20.54]], "relaxed_positions_A": [[3.16, 0.02, 7.01], [3.16, 3.18, 8.24], [1.58, 0.02, 8.16], [1.58, 1.98, 8.12], [1.58, 4.38, 8.12], [3.16, 0.01, 9.41], [3.16, 3.14, 10.16], [0.0, 18.96, 11.35], [1.58, 3.16, 11.36], [1.58, 5.11, 11.34], [1.58, 1.21, 11.35], [0.0, 3.16, 12.58], [0.0, 0.0, 13.32], [0.0, 3.17, 14.52], [1.58, 18.94, 14.5], [1.58, 1.95, 14.53], [1.58, 4.38, 14.5], [0.0, 18.82, 15.66], [0.0, 3.36, 16.46], [0.0, 0.09, 17.67], [1.58, 3.18, 17.65], [1.58, 5.15, 17.93], [1.58, 1.27, 17.32], [0.0, 2.8, 18.95], [3.16, 6.34, 7.01], [3.16, 9.5, 8.24], [1.58, 6.34, 8.16], [1.58, 8.3, 8.12], [1.58, 10.7, 8.12], [3.16, 6.33, 9.41], [3.16, 9.46, 10.16], [0.0, 6.32, 11.35], [1.58, 9.48, 11.36], [1.58, 11.43, 11.34], [1.58, 7.53, 11.35], [0.0, 9.48, 12.58], [0.0, 6.32, 13.32], [-0.0, 9.49, 14.53], [1.58, 6.32, 14.55], [1.58, 8.27, 14.53], [1.58, 10.71, 14.54], [0.0, 6.29, 15.78], [0.0, 9.48, 16.46], [0.0, 6.39, 17.88], [1.58, 9.51, 17.66], [1.58, 11.43, 17.61], [1.58, 7.59, 17.72], [-0.0, 9.54, 18.89], [3.16, 12.66, 7.01], [3.16, 15.82, 8.24], [1.58, 12.66, 8.16], [1.58, 14.62, 8.12], [1.58, 17.02, 8.12], [3.16, 12.66, 9.41], [3.16, 15.79, 10.16], [0.0, 12.64, 11.35], [1.58, 15.8, 11.36], [1.58, 17.75, 11.34], [1.58, 13.85, 11.35], [0.0, 15.8, 12.58], [0.0, 12.64, 13.32], [0.0, 15.79, 14.52], [1.58, 12.66, 14.56], [1.58, 14.6, 14.53], [1.58, 17.0, 14.49], [0.0, 12.73, 15.78], [0.0, 15.78, 16.48], [0.0, 12.62, 17.86], [1.58, 15.87, 17.68], [1.58, 17.84, 17.79], [1.58, 13.89, 17.94], [0.0, 16.06, 18.93], [3.16, 9.23, 36.2], [1.58, 7.93, 34.76], [3.16, 10.8, 34.71], [3.16, 8.44, 33.0], [1.58, 10.29, 32.77], [3.16, 11.67, 31.51], [1.58, 9.33, 30.48], [3.16, 7.92, 29.22], [1.58, 10.83, 28.96], [1.58, 8.46, 27.38], [3.16, 10.29, 27.13], [1.58, 11.7, 25.87], [0.0, 9.29, 24.76], [1.58, 7.88, 23.48], [0.0, 10.73, 23.19], [0.0, 8.37, 21.54], [1.58, 10.31, 21.34], [0.0, 11.78, 20.05], [3.16, 4.49, 36.2], [1.58, 3.19, 34.76], [3.16, 6.06, 34.71], [3.16, 3.7, 33.0], [1.58, 5.55, 32.77], [3.16, 6.93, 31.51], [1.58, 4.58, 30.48], [3.16, 3.18, 29.22], [1.58, 6.09, 28.96], [1.58, 3.72, 27.38], [3.16, 5.55, 27.13], [1.58, 6.96, 25.87], [0.0, 4.58, 24.87], [1.58, 3.14, 23.62], [0.0, 6.02, 23.32], [0.0, 3.51, 21.73], [1.58, 5.42, 21.59], [0.0, 6.6, 20.16], [3.16, 18.71, 36.2], [1.58, 17.41, 34.76], [3.16, 1.32, 34.71], [3.16, 17.92, 33.0], [1.58, 0.8, 32.77], [3.16, 2.19, 31.51], [1.58, 18.81, 30.48], [3.16, 17.4, 29.22], [1.58, 1.35, 28.96], [1.58, 17.95, 27.38], [3.16, 0.81, 27.13], [1.58, 2.21, 25.87], [0.0, 18.78, 24.88], [1.58, 17.48, 23.54], [0.0, 1.35, 23.43], [0.0, 18.15, 21.59], [1.58, 1.03, 21.5], [0.0, 1.24, 19.62], [3.16, 13.97, 36.2], [1.58, 12.67, 34.76], [3.16, 15.54, 34.71], [3.16, 13.18, 33.0], [1.58, 15.03, 32.77], [3.16, 16.42, 31.51], [1.58, 14.07, 30.48], [3.16, 12.66, 29.22], [1.58, 15.57, 28.96], [1.58, 13.2, 27.38], [3.16, 15.03, 27.13], [1.58, 16.44, 25.87], [0.0, 14.02, 24.84], [1.58, 12.6, 23.53], [0.0, 15.63, 23.45], [0.0, 13.17, 21.7], [1.58, 15.02, 21.74], [0.0, 16.27, 20.51]], "largest_force_eV_per_A": 0.059}, "notes_on_the_results": {"warnings": ["The crystals have begun to react or mix, and the values include that. These atoms have lost at least half of their shortest bonds to their own crystal, and are bonded to the other: 1 P of MoP₂ (from P to O)."]}, "run_times": ["structure search with the learned potential PET-MAD and D3 (144 atoms): 437 s on 16 vCPUs (AMD EPYC).", "r²SCAN+rVV10 relaxation of a slab in our DFT code, 3 runs (72 to 144 atoms): 119 to 640 s each on 16 vCPUs (AMD EPYC, Intel Xeon).", "r²SCAN+rVV10 single point of a slab in our DFT code, 3 runs (72 to 144 atoms): 24 to 279 s each on 16 vCPUs (AMD EPYC, Intel Xeon)."]}